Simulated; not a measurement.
{"formula": "Zn2CoWO6", "space_group": "R3", "property": "magnetic ordering temperature, exchange couplings and magnons", "method": {"name": "r²SCAN+U (U = 2.3 eV on Co and 3 eV on W) fit to collinear orders' energies, with a classical Monte Carlo", "program": "The DFT code and UppASD 6.0.2", "known_error": "On oxides and fluorides with a U it was mostly too low, and came within a quarter of the measured ordering temperature for 7 of 9 in our first test but only 1 of 11 in a second, where it gave 0.1 to 2 times the measured one, and it was far too high for a ferromagnetic iodide."}, "notes": ["The couplings are from the energies of collinear orders, with the relaxed crystal held. 18 runs were made, in cells of up to 40 atoms. The k-meshes have 24 to 60 points.", "The magnons are from linear spin-wave theory without anisotropy.", "The Curie–Weiss temperature is much rougher than an ordering temperature, and can have the wrong sign where couplings compete.", "A coupling's neighbours are the number of such pairs that an atom of its first site has, on average.", "With the same couplings, quantum spins S would have mean-field and Curie–Weiss temperatures (S + 1)/S times as large as these classical ones.", "With a U the couplings and magnons may still be too strong. Classical spins order too low, which can hide that in the temperature.", "The values leave out spin–orbit coupling.", "The remaining notes are on the crystal's structure and ground state.", "In our tests on oxides, the gap in r²SCAN with a U missed measured ones by 0.5 eV on average, and was about as often too wide as too narrow.", "r²SCAN+U can choose the wrong magnetic order, or give one to a crystal that really has none."], "structure": {"cell": {"a": 5.184, "c": 13.841}, "sites": [["Zn", "3a", 0, 0, 0], ["Zn", "3a", 0, 0, 0.4615], ["Co", "3a", 0, 0, 0.7103], ["W", "3a", 0, 0, 0.2124], ["O", "9b", 0.0147, 0.645, 0.9471], ["O", "9b", 0.0494, 0.3676, 0.7831]], "relaxed_in": "r²SCAN+U (U = 2.3 eV on Co and 3 eV on W)", "starting_structure": "a calculated one from the Materials Project"}, "values": {"neel_temperature_K": 11, "mean_field_temperature_K": 13, "curie_weiss_temperature_K": -15, "model_keeps_the_order": true, "magnon_bandwidth_meV": 2.5, "fastest_magnon_speed_km_per_s": 1.7, "slowest_magnon_speed_km_per_s": 1.2, "mean_spins_with_what_they_induce_μB": {"Co": 3.0}, "chief_couplings": [{"pair": "Co–Co", "distance_Å": 5.18, "neighbours": 6, "spins": "parallel", "J_meV": -0.03}, {"pair": "Co–Co", "distance_Å": 5.5, "neighbours": 6, "spins": "opposed", "J_meV": -0.27}, {"pair": "Co–Co", "distance_Å": 7.56, "neighbours": 6, "spins": "opposed", "J_meV": -0.35}, {"pair": "Co–Co", "distance_Å": 8.98, "neighbours": 6, "spins": "parallel", "J_meV": -0.01}]}, "ground_state": {"method": "r²SCAN+U", "program": "dft", "energy_above_hull_meV_per_atom": 57, "magnetic_order": "antiferromagnetic"}, "notes_on_the_results": {"notes": ["They are fitted to E = −Σ J e·e over pairs of unit vectors, so a positive J favours parallel spins. There are 6 couplings, out to 9.2 Å, which take in those of longer bonds. Of the couplings, 2 are too small to tell from none, and taken as none. The fit misses the energies by 0.01 meV per spin, where those energies span 3.7 meV per spin.", "All of one atom's couplings add up to: Co +3.46 meV. In such a sum each counts as positive where it favours this order. In the model, parallel spins lie 3.7 meV per spin above this order, with the structure held.", "In the model this order is stable against every small turn, so no spiral, canting or other order lies lower.", "The remaining notes are on the crystal's structure and ground state.", "The crystal's relaxation began in space group P1 with 10 atoms in the primitive cell, and ended within 0.03 Å of the higher symmetry of space group R3."]}, "run_times": {"this_property": ["r²SCAN+U single point, 2 runs (20 atoms, 49 k-points, spin-polarised): 44 s each on 4 vCPUs (Intel Xeon).", "r²SCAN+U single point, 16 runs (spin-polarised): from 12 s (20 atoms, 48 k-points) to 3.7 min (40 atoms, 24 k-points) on 16 vCPUs, summing to 14 min.", "UppASD, classical Heisenberg Monte Carlo temperature scan with the model's ground state and spin waves (2 spins and 24 couplings per cell, supercells of some thousands of spins): 20 s on 16 vCPUs (AMD EPYC).", "Together these used 4.0 vCPU-hours."]}}